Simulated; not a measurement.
{"material": "amorphous Tm₀.₇Sc₀.₃O₀.₉₁N₀.₃₉ on GaN", "family": "amorphous insulators on GaN and silicon carbide", "design": {"channel": "GaN", "host": "Tm", "guest": "Sc", "share": 0.3, "nitrogen": 0.3}, "what": "one periodic stack of amorphous Tm₀.₇Sc₀.₃O₀.₉₁N₀.₃₉ and GaN(0001), with two interfaces", "formula": "Ga120Sc14Tm33H18N141O48", "method": "Quenched from the melt with the learned potential PET-MAD, and partly relaxed in r²SCAN (our DFT code) with the channel's inner planes held. The barriers use this stack's line-up, HSE06 edges for the channel, and dielectric-dependent PBE0 edges for the vibrating glass. The channel is two mirrored halves, whose backs are capped with hydrogen and face each other across a gap.", "check_against_measurements": {"summary": "Barriers for holes were compared with 18 photoemission values from three groups, mostly of simple oxides on GaN. A change of insulator within one group's values was 0.63 eV off, against 1.03 eV for predicting no change, but among the metal oxides alone it was hardly better than predicting no change. Barriers for electrons failed the same check (1.6 eV off, no better than no change), and oxynitrides, the interface's own dipole and the other properties are unchecked.", "properties": {"barrier for holes": {"bar": "missed, with an error in a change of 0.63 eV, where 0.5 was allowed and predicting no change gives 1.03", "least_change_taken_as_resolved": "0.65 eV"}}, "failed": {"barrier for electrons": "an error in a change of 1.63 eV, against a bar of 0.50 and 1.60 for predicting no change"}}, "known_limit": "Against 12 measured cases on GaN and SiC, ten of this method's conduction edges were within about 0.8 eV, as often high as low. MgO's was about 3 eV too low, and that of an oxide of Al and Ti 1.5 eV too high. So a change in the barrier for electrons between insulators was no better than predicting none. Where our DFT code holds a lanthanide's 4f shell in the core, it uses pslibrary's PAW files with an added f projector. That projector was set by agreement with VASP, so a repeat in VASP isn't wholly independent.", "caveats": ["The learned potential treated Tm as Lu. DFT has Tm with its 4f shell in the core, so the edges leave out any 4f levels.", "By our own rule, a cell is partly crystallised if its cations' strongest Bragg peak is over half a perfect crystal's. Glassy ones have 0.15 to 0.4 of it, and some lie between.", "The hybrid's gaps of these glasses can miss those of real films by about 2 eV either way. Silica's is 9.9 eV against a measured 8.9 (Afanas'ev and Stesmans, 2000), and MgO's barriers on GaN are 2.3 eV for holes and 0.1 for electrons, against a measured 1.2 and 2.8 (Supardan and colleagues, 2019)."], "quench_ps": 13.8, "partly_crystallised": false, "strongest_bragg_peak_of_the_cations": 0.279, "barriers_ev": {"electrons": 1.252, "holes": -0.591}, "r2scan_gap_at_one_k_point_ev": 1.353, "largest_force_left_ev_angstrom": 0.16, "structure_from_learned_potential": {"lattice_angstrom": [[9.567, 5.524, 0.0], [-9.567, 5.524, 0.0], [0.0, 0.0, 47.088]], "sites_fractional": [["Ga", 0.0066, 0.4977, 0.5993], ["Ga", 0.1702, 0.8353, 0.597], ["Ga", 0.0043, 0.9995, 0.5921], ["Ga", 0.1619, 0.333, 0.5942], ["Ga", 0.3511, 0.6698, 0.5952], ["Ga", 0.3347, 0.1715, 0.5977], ["Ga", 0.4944, 0.5132, 0.5924], ["Ga", 0.6462, 0.8122, 0.5943], ["Ga", 0.5013, 0.0115, 0.5976], ["Ga", 0.6668, 0.3555, 0.5974], ["Ga", 0.8317, 0.676, 0.594], ["Ga", 0.8262, 0.1625, 0.5953], ["N", 0.1756, 0.6682, 0.5845], ["N", 0.3329, 0.0047, 0.5833], ["N", 0.1696, 0.1702, 0.5815], ["N", 0.3228, 0.4961, 0.5794], ["N", 0.5011, 0.8479, 0.5817], ["N", 0.496, 0.3411, 0.5827], ["N", 0.6682, 0.6652, 0.5781], ["N", 0.8245, 0.9888, 0.5835], ["N", 0.6653, 0.1802, 0.5842], ["N", 0.8413, 0.5089, 0.5841], ["N", 0.005, 0.8329, 0.5812], ["N", 0.9936, 0.3289, 0.5821], ["Ga", 0.1677, 0.6665, 0.5419], ["Ga", 0.3331, 0.0004, 0.5414], ["Ga", 0.1685, 0.1681, 0.5402], ["Ga", 0.3317, 0.4994, 0.539], ["Ga", 0.4997, 0.8357, 0.5403], ["Ga", 0.4994, 0.3337, 0.5409], ["Ga", 0.6675, 0.6667, 0.5383], ["Ga", 0.8316, 0.9981, 0.5409], ["Ga", 0.6659, 0.1685, 0.5415], ["Ga", 0.8349, 0.5008, 0.5416], ["Ga", 0.001, 0.8325, 0.54], ["Ga", 0.9993, 0.3335, 0.5407], ["N", 0.0, 0.5, 0.5271], ["N", 0.1667, 0.8333, 0.5271], ["N", 0.0, 0.0, 0.5271], ["N", 0.1667, 0.3333, 0.5271], ["N", 0.3333, 0.6667, 0.5271], ["N", 0.3333, 0.1667, 0.5271], ["N", 0.5, 0.5, 0.5271], ["N", 0.6667, 0.8333, 0.5271], ["N", 0.5, 0.0, 0.5271], ["N", 0.6667, 0.3333, 0.5271], ["N", 0.8333, 0.6667, 0.5271], ["N", 0.8333, 0.1667, 0.5271], ["Ga", 0.0, 0.5, 0.4855], ["Ga", 0.1667, 0.8333, 0.4855], ["Ga", 0.0, 0.0, 0.4855], ["Ga", 0.1667, 0.3333, 0.4855], ["Ga", 0.3333, 0.6667, 0.4855], ["Ga", 0.3333, 0.1667, 0.4855], ["Ga", 0.5, 0.5, 0.4855], ["Ga", 0.6667, 0.8333, 0.4855], ["Ga", 0.5, 0.0, 0.4855], ["Ga", 0.6667, 0.3333, 0.4855], ["Ga", 0.8333, 0.6667, 0.4855], ["Ga", 0.8333, 0.1667, 0.4855], ["N", 0.1667, 0.6667, 0.472], ["N", 0.3333, 1.0, 0.472], ["N", 0.1667, 0.1667, 0.472], ["N", 0.3333, 0.5, 0.472], ["N", 0.5, 0.8333, 0.472], ["N", 0.5, 0.3333, 0.472], ["N", 0.6667, 0.6667, 0.472], ["N", 0.8333, 1.0, 0.472], ["N", 0.6667, 0.1667, 0.472], ["N", 0.8333, 0.5, 0.472], ["N", 0.0, 0.8333, 0.472], ["N", 1.0, 0.3333, 0.472], ["Ga", 0.1667, 0.6667, 0.4304], ["Ga", 0.3333, 1.0, 0.4304], ["Ga", 0.1667, 0.1667, 0.4304], ["Ga", 0.3333, 0.5, 0.4304], ["Ga", 0.5, 0.8333, 0.4304], ["Ga", 0.5, 0.3333, 0.4304], ["Ga", 0.6667, 0.6667, 0.4304], ["Ga", 0.8333, 1.0, 0.4304], ["Ga", 0.6667, 0.1667, 0.4304], ["Ga", 0.8333, 0.5, 0.4304], ["Ga", 0.0, 0.8333, 0.4304], ["Ga", 1.0, 0.3333, 0.4304], ["N", 0.0, 0.5, 0.4168], ["N", 0.1667, 0.8333, 0.4168], ["N", 0.0, 0.0, 0.4168], ["N", 0.1667, 0.3333, 0.4168], ["N", 0.3333, 0.6667, 0.4168], ["N", 0.3333, 0.1667, 0.4168], ["N", 0.5, 0.5, 0.4168], ["N", 0.6667, 0.8333, 0.4168], ["N", 0.5, 0.0, 0.4168], ["N", 0.6667, 0.3333, 0.4168], ["N", 0.8333, 0.6667, 0.4168], ["N", 0.8333, 0.1667, 0.4168], ["Ga", 0.0, 0.5, 0.3752], ["Ga", 0.1667, 0.8333, 0.3752], ["Ga", 0.0, 0.0, 0.3752], ["Ga", 0.1667, 0.3333, 0.3752], ["Ga", 0.3333, 0.6667, 0.3752], ["Ga", 0.3333, 0.1667, 0.3752], ["Ga", 0.5, 0.5, 0.3752], ["Ga", 0.6667, 0.8333, 0.3752], ["Ga", 0.5, 0.0, 0.3752], ["Ga", 0.6667, 0.3333, 0.3752], ["Ga", 0.8333, 0.6667, 0.3752], ["Ga", 0.8333, 0.1667, 0.3752], ["N", 0.1667, 0.6667, 0.3616], ["N", 0.3333, 1.0, 0.3616], ["N", 0.1667, 0.1667, 0.3616], ["N", 0.3333, 0.5, 0.3616], ["N", 0.5, 0.8333, 0.3616], ["N", 0.5, 0.3333, 0.3616], ["N", 0.6667, 0.6667, 0.3616], ["N", 0.8333, 1.0, 0.3616], ["N", 0.6667, 0.1667, 0.3616], ["N", 0.8333, 0.5, 0.3616], ["N", 0.0, 0.8333, 0.3616], ["N", 1.0, 0.3333, 0.3616], ["H", 0.3333, 1.0, 0.34], ["H", 0.1667, 0.1667, 0.34], ["H", 0.3333, 0.5, 0.34], ["H", 0.5, 0.8333, 0.34], ["H", 0.6667, 0.6667, 0.34], ["H", 0.6667, 0.1667, 0.34], ["H", 0.8333, 0.5, 0.34], ["H", 0.0, 0.8333, 0.34], ["H", 1.0, 0.3333, 0.34], ["Ga", 0.0001, 0.4973, 1.0], ["Ga", 0.1668, 0.8296, 0.0077], ["Ga", 0.0024, 0.9988, 0.0], ["Ga", 0.1697, 0.328, 0.9981], ["Ga", 0.3322, 0.6581, 0.9975], ["Ga", 0.3413, 0.1643, 0.9981], ["Ga", 0.4974, 0.4912, 0.0012], ["Ga", 0.6643, 0.8233, 0.9992], ["Ga", 0.5035, 0.001, 0.0011], ["Ga", 0.6738, 0.3385, 0.9975], ["Ga", 0.8367, 0.6639, 0.0025], ["Ga", 0.8339, 0.1631, 0.008], ["N", 0.1682, 0.6626, 0.0137], ["N", 0.3352, 0.9973, 0.0139], ["N", 0.1723, 0.1638, 0.0125], ["N", 0.3305, 0.4943, 0.0138], ["N", 0.4988, 0.8302, 0.013], ["N", 0.5054, 0.328, 0.0136], ["N", 0.6664, 0.6595, 0.0143], ["N", 0.8314, 0.994, 0.014], ["N", 0.6692, 0.1696, 0.0136], ["N", 0.8361, 0.4967, 0.0145], ["N", 0.0027, 0.8351, 0.0153], ["N", 0.0035, 0.3304, 0.0134], ["Ga", 0.1676, 0.6645, 0.0558], ["Ga", 0.335, 0.0019, 0.056], ["Ga", 0.1683, 0.1671, 0.0544], ["Ga", 0.333, 0.4994, 0.0549], ["Ga", 0.4995, 0.8321, 0.0545], ["Ga", 0.5011, 0.3329, 0.0549], ["Ga", 0.6659, 0.6654, 0.0554], ["Ga", 0.8326, 0.997, 0.056], ["Ga", 0.6655, 0.168, 0.0559], ["Ga", 0.833, 0.4987, 0.0554], ["Ga", 0.9991, 0.8337, 0.0566], ["Ga", 0.0029, 0.3349, 0.0558], ["N", 0.0, 0.5, 0.0687], ["N", 0.1667, 0.8333, 0.0687], ["N", 0.0, 0.0, 0.0687], ["N", 0.1667, 0.3333, 0.0687], ["N", 0.3333, 0.6667, 0.0687], ["N", 0.3333, 0.1667, 0.0687], ["N", 0.5, 0.5, 0.0687], ["N", 0.6667, 0.8333, 0.0687], ["N", 0.5, 0.0, 0.0687], ["N", 0.6667, 0.3333, 0.0687], ["N", 0.8333, 0.6667, 0.0687], ["N", 0.8333, 0.1667, 0.0687], ["Ga", 0.0, 0.5, 0.1103], ["Ga", 0.1667, 0.8333, 0.1103], ["Ga", 0.0, 0.0, 0.1103], ["Ga", 0.1667, 0.3333, 0.1103], ["Ga", 0.3333, 0.6667, 0.1103], ["Ga", 0.3333, 0.1667, 0.1103], ["Ga", 0.5, 0.5, 0.1103], ["Ga", 0.6667, 0.8333, 0.1103], ["Ga", 0.5, 0.0, 0.1103], ["Ga", 0.6667, 0.3333, 0.1103], ["Ga", 0.8333, 0.6667, 0.1103], ["Ga", 0.8333, 0.1667, 0.1103], ["N", 0.1667, 0.6667, 0.1239], ["N", 0.3333, 1.0, 0.1239], ["N", 0.1667, 0.1667, 0.1239], ["N", 0.3333, 0.5, 0.1239], ["N", 0.5, 0.8333, 0.1239], ["N", 0.5, 0.3333, 0.1239], ["N", 0.6667, 0.6667, 0.1239], ["N", 0.8333, 1.0, 0.1239], ["N", 0.6667, 0.1667, 0.1239], ["N", 0.8333, 0.5, 0.1239], ["N", 0.0, 0.8333, 0.1239], ["N", 1.0, 0.3333, 0.1239], ["Ga", 0.1667, 0.6667, 0.1655], ["Ga", 0.3333, 1.0, 0.1655], ["Ga", 0.1667, 0.1667, 0.1655], ["Ga", 0.3333, 0.5, 0.1655], ["Ga", 0.5, 0.8333, 0.1655], ["Ga", 0.5, 0.3333, 0.1655], ["Ga", 0.6667, 0.6667, 0.1655], ["Ga", 0.8333, 1.0, 0.1655], ["Ga", 0.6667, 0.1667, 0.1655], ["Ga", 0.8333, 0.5, 0.1655], ["Ga", 0.0, 0.8333, 0.1655], ["Ga", 1.0, 0.3333, 0.1655], ["N", 0.0, 0.5, 0.1791], ["N", 0.1667, 0.8333, 0.1791], ["N", 0.0, 0.0, 0.1791], ["N", 0.1667, 0.3333, 0.1791], ["N", 0.3333, 0.6667, 0.1791], ["N", 0.3333, 0.1667, 0.1791], ["N", 0.5, 0.5, 0.1791], ["N", 0.6667, 0.8333, 0.1791], ["N", 0.5, 0.0, 0.1791], ["N", 0.6667, 0.3333, 0.1791], ["N", 0.8333, 0.6667, 0.1791], ["N", 0.8333, 0.1667, 0.1791], ["Ga", 0.0, 0.5, 0.2206], ["Ga", 0.1667, 0.8333, 0.2206], ["Ga", 0.0, 0.0, 0.2206], ["Ga", 0.1667, 0.3333, 0.2206], ["Ga", 0.3333, 0.6667, 0.2206], ["Ga", 0.3333, 0.1667, 0.2206], ["Ga", 0.5, 0.5, 0.2206], ["Ga", 0.6667, 0.8333, 0.2206], ["Ga", 0.5, 0.0, 0.2206], ["Ga", 0.6667, 0.3333, 0.2206], ["Ga", 0.8333, 0.6667, 0.2206], ["Ga", 0.8333, 0.1667, 0.2206], ["N", 0.1667, 0.6667, 0.2342], ["N", 0.3333, 1.0, 0.2342], ["N", 0.1667, 0.1667, 0.2342], ["N", 0.3333, 0.5, 0.2342], ["N", 0.5, 0.8333, 0.2342], ["N", 0.5, 0.3333, 0.2342], ["N", 0.6667, 0.6667, 0.2342], ["N", 0.8333, 1.0, 0.2342], ["N", 0.6667, 0.1667, 0.2342], ["N", 0.8333, 0.5, 0.2342], ["N", 0.0, 0.8333, 0.2342], ["N", 1.0, 0.3333, 0.2342], ["H", 0.3333, 1.0, 0.2559], ["H", 0.1667, 0.1667, 0.2559], ["H", 0.3333, 0.5, 0.2559], ["H", 0.5, 0.8333, 0.2559], ["H", 0.6667, 0.6667, 0.2559], ["H", 0.6667, 0.1667, 0.2559], ["H", 0.8333, 0.5, 0.2559], ["H", 0.0, 0.8333, 0.2559], ["H", 1.0, 0.3333, 0.2559], ["O", 0.2538, 0.6995, 0.7925], ["O", 0.0192, 0.5206, 0.9048], ["O", 0.3517, 0.0414, 0.7558], ["Tm", 0.4905, 0.7527, 0.6952], ["Sc", 0.6205, 0.4643, 0.8873], ["Tm", 0.5634, 0.1859, 0.9328], ["N", 0.4057, 0.5227, 0.6813], ["N", 0.3892, 0.6584, 0.736], ["Tm", 0.2217, 0.3002, 0.7816], ["O", 0.8113, 0.7063, 0.6328], ["N", 0.7369, 0.2413, 0.807], ["N", 0.9843, 0.9659, 0.7341], ["Sc", 0.2799, 0.4622, 0.7161], ["Sc", 0.9963, 0.1319, 0.9322], ["N", 0.7947, 0.4527, 0.8738], ["N", 0.9168, 0.5122, 0.7574], ["O", 0.6395, 0.406, 0.636], ["Tm", 0.7192, 0.0426, 0.8185], ["Tm", 0.1634, 0.2895, 0.8737], ["N", 0.8606, 0.9631, 0.9048], ["O", 0.9846, 0.561, 0.8239], ["Tm", 0.3314, 0.279, 0.9329], ["O", 0.8815, 0.6835, 0.9652], ["N", 0.8451, 0.9563, 0.8051], ["Tm", 0.9623, 0.6534, 0.6503], ["O", 0.6987, 0.7896, 0.679], ["O", 0.7017, 0.3546, 0.9579], ["Sc", 0.5034, 0.601, 0.9384], ["Sc", 0.5536, 0.2239, 0.657], ["Sc", 0.0146, 0.1587, 0.719], ["O", 0.7247, 0.2511, 0.6799], ["O", 0.0279, 0.0127, 0.6308], ["O", 0.5403, 0.9517, 0.7876], ["Tm", 0.8241, 0.8026, 0.9385], ["N", 0.3362, 0.6494, 0.9576], ["O", 0.1479, 0.305, 0.9587], ["Tm", 0.3822, 0.1502, 0.8574], ["Tm", 0.9248, 0.2962, 0.6642], ["Sc", 0.227, 0.5298, 0.6586], ["N", 0.5016, 0.6586, 0.6218], ["O", 0.1507, 0.1407, 0.9092], ["O", 0.7055, 0.1493, 0.9032], ["Tm", 0.435, 0.6478, 0.8743], ["Tm", 0.5139, 0.1437, 0.7924], ["Sc", 0.6862, 0.962, 0.891], ["N", 0.8295, 0.1297, 0.7404], ["N", 0.5684, 0.5649, 0.8577], ["N", 0.6131, 0.2806, 0.7488], ["O", 0.975, 0.9895, 0.9619], ["Tm", 0.039, 0.5852, 0.7187], ["N", 0.1015, 0.4354, 0.6965], ["O", 0.5242, 0.0206, 0.9619], ["O", 0.4945, 0.0323, 0.6377], ["Tm", 0.8758, 0.5439, 0.935], ["Tm", 0.5942, 0.5835, 0.6534], ["O", 0.0275, 0.8201, 0.7884], ["O", 0.982, 0.7534, 0.9077], ["Tm", 0.0228, 0.9383, 0.8869], ["O", 0.0053, 0.4956, 0.9615], ["N", 0.2585, 0.6513, 0.8559], ["O", 0.7014, 0.558, 0.8029], ["O", 0.3412, 0.1755, 0.6377], ["Tm", 0.154, 0.4849, 0.9341], ["Tm", 0.7172, 0.7537, 0.8329], ["O", 0.8129, 0.1287, 0.6337], ["Tm", 0.851, 0.7855, 0.7082], ["Tm", 0.5166, 0.6318, 0.7656], ["Tm", 0.7584, 0.4255, 0.8278], ["Sc", 0.165, 0.1781, 0.6524], ["O", 0.2274, 0.2688, 0.7332], ["O", 0.3717, 0.1552, 0.96], ["O", 0.4572, 0.4462, 0.9633], ["O", 0.0796, 0.3716, 0.7839], ["Tm", 0.3727, 0.839, 0.7531], ["Tm", 0.7207, 0.5037, 0.7597], ["Tm", 0.6548, 0.1449, 0.7189], ["O", 0.4417, 0.4195, 0.771], ["O", 0.3214, 0.7357, 0.6704], ["O", 0.3918, 0.0029, 0.8309], ["Sc", 0.4844, 0.4657, 0.821], ["N", 0.6148, 0.8805, 0.8511], ["N", 0.0195, 0.4943, 0.6393], ["O", 0.1594, 0.7723, 0.7432], ["O", 0.7138, 0.7044, 0.7451], ["O", 0.0269, 0.2927, 0.9079], ["O", 0.4275, 0.139, 0.6919], ["O", 0.3332, 0.4691, 0.906], ["O", 0.5097, 0.2929, 0.8261], ["Tm", 0.0098, 0.6435, 0.8702], ["O", 0.1726, 0.343, 0.6341], ["O", 0.2701, 0.3785, 0.8278], ["N", 0.6442, 0.7912, 0.9601], ["O", 0.4971, 0.9349, 0.7135], ["O", 0.9994, 0.3111, 0.8531], ["Sc", 0.0586, 0.662, 0.7847], ["O", 0.6726, 0.5925, 0.9209], ["Tm", 0.4096, 0.2224, 0.7315], ["Tm", 0.3271, 0.9255, 0.6656], ["Sc", 0.4948, 0.8399, 0.948], ["Tm", 0.0395, 0.9688, 0.818], ["O", 0.157, 0.8308, 0.637], ["Sc", 0.1343, 0.9449, 0.7566], ["Tm", 0.1364, 0.4855, 0.8252], ["O", 0.5217, 0.791, 0.9087], ["O", 0.1795, 0.1005, 0.7866], ["Tm", 0.8747, 0.3054, 0.7701], ["O", 0.934, 0.8048, 0.8501], ["O", 0.5131, 0.6679, 0.8082], ["N", 0.9266, 0.6563, 0.6938], ["Sc", 0.8849, 0.324, 0.8861], ["Tm", 0.4004, 0.8148, 0.8252], ["N", 0.9845, 0.1214, 0.6777], ["Tm", 0.8388, 0.9655, 0.6498], ["Tm", 0.8139, 0.9401, 0.7603], ["N", 0.4651, 0.2563, 0.8991], ["O", 0.1655, 0.0991, 0.8546]]}, "structure_after_r2scan": {"lattice_angstrom": [[9.567, 5.524, 0.0], [-9.567, 5.524, 0.0], [0.0, 0.0, 47.088]], "sites_fractional": [["Ga", 0.0031, 0.4966, 0.5996], ["Ga", 0.1686, 0.8354, 0.598], ["Ga", 0.0053, 0.0013, 0.5922], ["Ga", 0.1598, 0.3327, 0.5943], ["Ga", 0.3514, 0.6703, 0.5962], ["Ga", 0.3329, 0.1732, 0.5973], ["Ga", 0.4941, 0.5137, 0.5925], ["Ga", 0.6451, 0.8123, 0.5942], ["Ga", 0.4992, 0.0122, 0.5979], ["Ga", 0.6669, 0.3565, 0.5972], ["Ga", 0.8302, 0.6786, 0.5936], ["Ga", 0.8248, 0.1608, 0.5958], ["N", 0.1746, 0.6683, 0.585], ["N", 0.3307, 0.0048, 0.5834], ["N", 0.169, 0.1718, 0.5811], ["N", 0.3217, 0.4964, 0.5796], ["N", 0.4997, 0.8485, 0.5817], ["N", 0.496, 0.3418, 0.5824], ["N", 0.6666, 0.6654, 0.5777], ["N", 0.8247, 0.989, 0.5832], ["N", 0.6646, 0.1803, 0.5842], ["N", 0.8401, 0.5111, 0.5838], ["N", 0.005, 0.8343, 0.5812], ["N", 0.9912, 0.3282, 0.5821], ["Ga", 0.1679, 0.6667, 0.5425], ["Ga", 0.3326, 0.0002, 0.5417], ["Ga", 0.1685, 0.1685, 0.5402], ["Ga", 0.3314, 0.4994, 0.5394], ["Ga", 0.4994, 0.8357, 0.5405], ["Ga", 0.4993, 0.3339, 0.541], ["Ga", 0.6673, 0.6666, 0.5382], ["Ga", 0.8315, 0.998, 0.5411], ["Ga", 0.6658, 0.1686, 0.5419], ["Ga", 0.8348, 0.5012, 0.5417], ["Ga", 0.0013, 0.8328, 0.5403], ["Ga", 0.9989, 0.3333, 0.541], ["N", 0.0, 0.5, 0.5271], ["N", 0.1667, 0.8333, 0.5271], ["N", 0.0, 0.0, 0.5271], ["N", 0.1667, 0.3333, 0.5271], ["N", 0.3333, 0.6667, 0.5271], ["N", 0.3333, 0.1667, 0.5271], ["N", 0.5, 0.5, 0.5271], ["N", 0.6667, 0.8333, 0.5271], ["N", 0.5, 0.0, 0.5271], ["N", 0.6667, 0.3333, 0.5271], ["N", 0.8333, 0.6667, 0.5271], ["N", 0.8333, 0.1667, 0.5271], ["Ga", 0.0, 0.5, 0.4855], ["Ga", 0.1667, 0.8333, 0.4855], ["Ga", 0.0, 0.0, 0.4855], ["Ga", 0.1667, 0.3333, 0.4855], ["Ga", 0.3333, 0.6667, 0.4855], ["Ga", 0.3333, 0.1667, 0.4855], ["Ga", 0.5, 0.5, 0.4855], ["Ga", 0.6667, 0.8333, 0.4855], ["Ga", 0.5, 0.0, 0.4855], ["Ga", 0.6667, 0.3333, 0.4855], ["Ga", 0.8333, 0.6667, 0.4855], ["Ga", 0.8333, 0.1667, 0.4855], ["N", 0.1667, 0.6667, 0.472], ["N", 0.3333, 1.0, 0.472], ["N", 0.1667, 0.1667, 0.472], ["N", 0.3333, 0.5, 0.472], ["N", 0.5, 0.8333, 0.472], ["N", 0.5, 0.3333, 0.472], ["N", 0.6667, 0.6667, 0.472], ["N", 0.8333, 1.0, 0.472], ["N", 0.6667, 0.1667, 0.472], ["N", 0.8333, 0.5, 0.472], ["N", 0.0, 0.8333, 0.472], ["N", 1.0, 0.3333, 0.472], ["Ga", 0.1667, 0.6667, 0.4304], ["Ga", 0.3333, 1.0, 0.4304], ["Ga", 0.1667, 0.1667, 0.4304], ["Ga", 0.3333, 0.5, 0.4304], ["Ga", 0.5, 0.8333, 0.4304], ["Ga", 0.5, 0.3333, 0.4304], ["Ga", 0.6667, 0.6667, 0.4304], ["Ga", 0.8333, 1.0, 0.4304], ["Ga", 0.6667, 0.1667, 0.4304], ["Ga", 0.8333, 0.5, 0.4304], ["Ga", 0.0, 0.8333, 0.4304], ["Ga", 1.0, 0.3333, 0.4304], ["N", 0.0, 0.5, 0.4168], ["N", 0.1667, 0.8333, 0.4168], ["N", 0.0, 0.0, 0.4168], ["N", 0.1667, 0.3333, 0.4168], ["N", 0.3333, 0.6667, 0.4168], ["N", 0.3333, 0.1667, 0.4168], ["N", 0.5, 0.5, 0.4168], ["N", 0.6667, 0.8333, 0.4168], ["N", 0.5, 0.0, 0.4168], ["N", 0.6667, 0.3333, 0.4168], ["N", 0.8333, 0.6667, 0.4168], ["N", 0.8333, 0.1667, 0.4168], ["Ga", 0.0, 0.5, 0.3752], ["Ga", 0.1667, 0.8333, 0.3752], ["Ga", 0.0, 0.0, 0.3752], ["Ga", 0.1667, 0.3333, 0.3752], ["Ga", 0.3333, 0.6667, 0.3752], ["Ga", 0.3333, 0.1667, 0.3752], ["Ga", 0.5, 0.5, 0.3752], ["Ga", 0.6667, 0.8333, 0.3752], ["Ga", 0.5, 0.0, 0.3752], ["Ga", 0.6667, 0.3333, 0.3752], ["Ga", 0.8333, 0.6667, 0.3752], ["Ga", 0.8333, 0.1667, 0.3752], ["N", 0.1667, 0.6667, 0.3616], ["N", 0.3333, 1.0, 0.3616], ["N", 0.1667, 0.1667, 0.3616], ["N", 0.3333, 0.5, 0.3616], ["N", 0.5, 0.8333, 0.3616], ["N", 0.5, 0.3333, 0.3616], ["N", 0.6667, 0.6667, 0.3616], ["N", 0.8333, 1.0, 0.3616], ["N", 0.6667, 0.1667, 0.3616], ["N", 0.8333, 0.5, 0.3616], ["N", 0.0, 0.8333, 0.3616], ["N", 1.0, 0.3333, 0.3616], ["H", 0.3333, 1.0, 0.34], ["H", 0.1667, 0.1667, 0.34], ["H", 0.3333, 0.5, 0.34], ["H", 0.5, 0.8333, 0.34], ["H", 0.6667, 0.6667, 0.34], ["H", 0.6667, 0.1667, 0.34], ["H", 0.8333, 0.5, 0.34], ["H", 0.0, 0.8333, 0.34], ["H", 1.0, 0.3333, 0.34], ["Ga", 0.0003, 0.4978, 0.9992], ["Ga", 0.166, 0.8302, 0.0069], ["Ga", 0.0029, 0.0006, 0.9998], ["Ga", 0.1704, 0.329, 0.9976], ["Ga", 0.3325, 0.6587, 0.9974], ["Ga", 0.342, 0.1652, 0.9977], ["Ga", 0.4974, 0.4921, 0.0005], ["Ga", 0.6648, 0.8239, 0.9985], ["Ga", 0.5036, 0.0008, 0.0009], ["Ga", 0.6741, 0.3393, 0.9974], ["Ga", 0.8382, 0.665, 0.002], ["Ga", 0.8342, 0.1642, 0.0075], ["N", 0.1677, 0.6634, 0.0136], ["N", 0.3352, 0.9975, 0.0138], ["N", 0.1733, 0.165, 0.0125], ["N", 0.331, 0.4947, 0.0138], ["N", 0.4998, 0.8308, 0.0132], ["N", 0.5057, 0.3292, 0.0135], ["N", 0.6673, 0.6598, 0.014], ["N", 0.8318, 0.9951, 0.014], ["N", 0.6693, 0.1702, 0.0137], ["N", 0.8368, 0.4975, 0.0143], ["N", 0.0031, 0.8367, 0.0153], ["N", 0.004, 0.3313, 0.0134], ["Ga", 0.1675, 0.6648, 0.0554], ["Ga", 0.3347, 0.0017, 0.0556], ["Ga", 0.1684, 0.1674, 0.0541], ["Ga", 0.3329, 0.4993, 0.0546], ["Ga", 0.4996, 0.8321, 0.0543], ["Ga", 0.5011, 0.3331, 0.0545], ["Ga", 0.6659, 0.6653, 0.055], ["Ga", 0.8325, 0.9971, 0.0557], ["Ga", 0.6655, 0.1681, 0.0556], ["Ga", 0.8331, 0.4989, 0.0551], ["Ga", 0.9992, 0.834, 0.0563], ["Ga", 0.0031, 0.3351, 0.0553], ["N", 0.0, 0.5, 0.0687], ["N", 0.1667, 0.8333, 0.0687], ["N", 0.0, 0.0, 0.0687], ["N", 0.1667, 0.3333, 0.0687], ["N", 0.3333, 0.6667, 0.0687], ["N", 0.3333, 0.1667, 0.0687], ["N", 0.5, 0.5, 0.0687], ["N", 0.6667, 0.8333, 0.0687], ["N", 0.5, 0.0, 0.0687], ["N", 0.6667, 0.3333, 0.0687], ["N", 0.8333, 0.6667, 0.0687], ["N", 0.8333, 0.1667, 0.0687], ["Ga", 0.0, 0.5, 0.1103], ["Ga", 0.1667, 0.8333, 0.1103], ["Ga", 0.0, 0.0, 0.1103], ["Ga", 0.1667, 0.3333, 0.1103], ["Ga", 0.3333, 0.6667, 0.1103], ["Ga", 0.3333, 0.1667, 0.1103], ["Ga", 0.5, 0.5, 0.1103], ["Ga", 0.6667, 0.8333, 0.1103], ["Ga", 0.5, 0.0, 0.1103], ["Ga", 0.6667, 0.3333, 0.1103], ["Ga", 0.8333, 0.6667, 0.1103], ["Ga", 0.8333, 0.1667, 0.1103], ["N", 0.1667, 0.6667, 0.1239], ["N", 0.3333, 1.0, 0.1239], ["N", 0.1667, 0.1667, 0.1239], ["N", 0.3333, 0.5, 0.1239], ["N", 0.5, 0.8333, 0.1239], ["N", 0.5, 0.3333, 0.1239], ["N", 0.6667, 0.6667, 0.1239], ["N", 0.8333, 1.0, 0.1239], ["N", 0.6667, 0.1667, 0.1239], ["N", 0.8333, 0.5, 0.1239], ["N", 0.0, 0.8333, 0.1239], ["N", 1.0, 0.3333, 0.1239], ["Ga", 0.1667, 0.6667, 0.1655], ["Ga", 0.3333, 1.0, 0.1655], ["Ga", 0.1667, 0.1667, 0.1655], ["Ga", 0.3333, 0.5, 0.1655], ["Ga", 0.5, 0.8333, 0.1655], ["Ga", 0.5, 0.3333, 0.1655], ["Ga", 0.6667, 0.6667, 0.1655], ["Ga", 0.8333, 1.0, 0.1655], ["Ga", 0.6667, 0.1667, 0.1655], ["Ga", 0.8333, 0.5, 0.1655], ["Ga", 0.0, 0.8333, 0.1655], ["Ga", 1.0, 0.3333, 0.1655], ["N", 0.0, 0.5, 0.1791], ["N", 0.1667, 0.8333, 0.1791], ["N", 0.0, 0.0, 0.1791], ["N", 0.1667, 0.3333, 0.1791], ["N", 0.3333, 0.6667, 0.1791], ["N", 0.3333, 0.1667, 0.1791], ["N", 0.5, 0.5, 0.1791], ["N", 0.6667, 0.8333, 0.1791], ["N", 0.5, 0.0, 0.1791], ["N", 0.6667, 0.3333, 0.1791], ["N", 0.8333, 0.6667, 0.1791], ["N", 0.8333, 0.1667, 0.1791], ["Ga", 0.0, 0.5, 0.2206], ["Ga", 0.1667, 0.8333, 0.2206], ["Ga", 0.0, 0.0, 0.2206], ["Ga", 0.1667, 0.3333, 0.2206], ["Ga", 0.3333, 0.6667, 0.2206], ["Ga", 0.3333, 0.1667, 0.2206], ["Ga", 0.5, 0.5, 0.2206], ["Ga", 0.6667, 0.8333, 0.2206], ["Ga", 0.5, 0.0, 0.2206], ["Ga", 0.6667, 0.3333, 0.2206], ["Ga", 0.8333, 0.6667, 0.2206], ["Ga", 0.8333, 0.1667, 0.2206], ["N", 0.1667, 0.6667, 0.2342], ["N", 0.3333, 1.0, 0.2342], ["N", 0.1667, 0.1667, 0.2342], ["N", 0.3333, 0.5, 0.2342], ["N", 0.5, 0.8333, 0.2342], ["N", 0.5, 0.3333, 0.2342], ["N", 0.6667, 0.6667, 0.2342], ["N", 0.8333, 1.0, 0.2342], ["N", 0.6667, 0.1667, 0.2342], ["N", 0.8333, 0.5, 0.2342], ["N", 0.0, 0.8333, 0.2342], ["N", 1.0, 0.3333, 0.2342], ["H", 0.3333, 1.0, 0.2559], ["H", 0.1667, 0.1667, 0.2559], ["H", 0.3333, 0.5, 0.2559], ["H", 0.5, 0.8333, 0.2559], ["H", 0.6667, 0.6667, 0.2559], ["H", 0.6667, 0.1667, 0.2559], ["H", 0.8333, 0.5, 0.2559], ["H", 0.0, 0.8333, 0.2559], ["H", 1.0, 0.3333, 0.2559], ["O", 0.2501, 0.6858, 0.7913], ["O", 0.0232, 0.5231, 0.9045], ["O", 0.3447, 0.0337, 0.7526], ["Tm", 0.478, 0.7449, 0.6924], ["Sc", 0.6247, 0.465, 0.8871], ["Tm", 0.5657, 0.1858, 0.9328], ["N", 0.3931, 0.5128, 0.6799], ["N", 0.3687, 0.6532, 0.7327], ["Tm", 0.2159, 0.2984, 0.7811], ["O", 0.8093, 0.7169, 0.632], ["N", 0.7325, 0.2328, 0.8066], ["N", 0.9653, 0.9687, 0.7386], ["Sc", 0.2676, 0.4566, 0.715], ["Sc", 0.9969, 0.134, 0.9315], ["N", 0.7975, 0.4505, 0.8738], ["N", 0.9001, 0.5159, 0.758], ["O", 0.6424, 0.4113, 0.6353], ["Tm", 0.7933, 0.1013, 0.8301], ["Tm", 0.162, 0.2865, 0.8722], ["N", 0.8659, 0.964, 0.9045], ["O", 0.983, 0.5574, 0.8235], ["Tm", 0.3343, 0.2812, 0.9319], ["O", 0.8916, 0.6878, 0.9653], ["N", 0.8579, 0.9748, 0.8071], ["Tm", 0.9508, 0.6527, 0.6504], ["O", 0.6884, 0.7838, 0.6787], ["O", 0.7031, 0.3551, 0.9582], ["Sc", 0.508, 0.604, 0.9371], ["Sc", 0.5417, 0.2267, 0.6563], ["Sc", 0.9998, 0.1541, 0.7201], ["O", 0.7105, 0.2481, 0.6792], ["O", 0.0331, 0.0189, 0.6305], ["O", 0.5293, 0.9226, 0.7789], ["Tm", 0.8296, 0.8041, 0.9383], ["N", 0.3368, 0.6514, 0.9579], ["O", 0.147, 0.3053, 0.9586], ["Tm", 0.3921, 0.1501, 0.8558], ["Tm", 0.909, 0.2856, 0.6647], ["Sc", 0.2063, 0.5199, 0.6581], ["N", 0.5035, 0.6603, 0.6215], ["O", 0.1521, 0.1435, 0.9088], ["O", 0.7095, 0.1488, 0.9045], ["Tm", 0.4304, 0.6439, 0.8731], ["Tm", 0.5156, 0.1321, 0.7905], ["Sc", 0.6854, 0.9573, 0.8926], ["N", 0.8117, 0.1323, 0.738], ["N", 0.5716, 0.5651, 0.858], ["N", 0.6015, 0.2817, 0.7494], ["O", 0.9752, 0.9932, 0.962], ["Tm", 0.0194, 0.5809, 0.7184], ["N", 0.0878, 0.4301, 0.696], ["O", 0.5256, 0.0188, 0.9621], ["O", 0.4878, 0.0353, 0.6374], ["Tm", 0.8791, 0.5471, 0.9339], ["Tm", 0.5903, 0.5818, 0.6539], ["O", 0.0326, 0.8237, 0.7895], ["O", 0.9843, 0.7527, 0.9079], ["Tm", 0.0305, 0.9391, 0.8868], ["O", 0.0058, 0.4937, 0.9611], ["N", 0.2574, 0.6598, 0.8547], ["O", 0.6987, 0.5626, 0.8036], ["O", 0.3414, 0.187, 0.6369], ["Tm", 0.1562, 0.4853, 0.9333], ["Tm", 0.7228, 0.7611, 0.8335], ["O", 0.807, 0.1183, 0.6337], ["Tm", 0.8359, 0.7932, 0.7106], ["Tm", 0.4926, 0.6501, 0.7672], ["Tm", 0.7557, 0.4246, 0.8271], ["Sc", 0.1637, 0.1809, 0.6535], ["O", 0.2151, 0.2667, 0.7338], ["O", 0.3738, 0.1569, 0.9599], ["O", 0.4562, 0.4498, 0.963], ["O", 0.0654, 0.3612, 0.7836], ["Tm", 0.3545, 0.8344, 0.7488], ["Tm", 0.7005, 0.5089, 0.76], ["Tm", 0.6298, 0.1388, 0.7174], ["O", 0.4366, 0.4382, 0.7719], ["O", 0.314, 0.7272, 0.6657], ["O", 0.4009, 0.0041, 0.8281], ["Sc", 0.4866, 0.469, 0.8205], ["N", 0.6325, 0.8978, 0.8518], ["N", 0.0041, 0.4866, 0.6395], ["O", 0.1382, 0.7671, 0.7426], ["O", 0.6903, 0.7148, 0.7466], ["O", 0.0309, 0.2957, 0.907], ["O", 0.4213, 0.1457, 0.6916], ["O", 0.3349, 0.471, 0.906], ["O", 0.5108, 0.2943, 0.8243], ["Tm", 0.02, 0.6463, 0.8688], ["O", 0.1604, 0.3375, 0.6339], ["O", 0.2678, 0.3841, 0.8286], ["N", 0.6458, 0.7932, 0.9596], ["O", 0.4666, 0.9271, 0.7072], ["O", 0.9744, 0.2787, 0.8524], ["Sc", 0.0525, 0.6615, 0.7841], ["O", 0.6777, 0.5907, 0.9216], ["Tm", 0.3966, 0.2211, 0.7318], ["Tm", 0.3267, 0.9221, 0.6671], ["Sc", 0.4934, 0.8383, 0.9475], ["Tm", 0.0494, 0.9754, 0.818], ["O", 0.1513, 0.8295, 0.6378], ["Sc", 0.1245, 0.9453, 0.7567], ["Tm", 0.1456, 0.4993, 0.8223], ["O", 0.5182, 0.7817, 0.9087], ["O", 0.1963, 0.1059, 0.7866], ["Tm", 0.8625, 0.3064, 0.7685], ["O", 0.9432, 0.8078, 0.85], ["O", 0.5099, 0.6744, 0.8118], ["N", 0.9073, 0.6586, 0.6941], ["Sc", 0.8834, 0.3235, 0.887], ["Tm", 0.4215, 0.8219, 0.8223], ["N", 0.9794, 0.107, 0.6788], ["Tm", 0.838, 0.955, 0.6491], ["Tm", 0.785, 0.9492, 0.7637], ["N", 0.4702, 0.2579, 0.8989], ["O", 0.1761, 0.1038, 0.8547]]}, "definitions": "The barrier for holes is the channel's valence edge less the insulator's, and that for electrons is the insulator's conduction edge less the channel's. By our own rule, the glass's valence edge passes over one filled level for every 20 anions, which in oxides usually puts it 0.2 to 0.7 eV under the highest, and with nitrogen can put it further. Its conduction edge passes over up to as many empty levels that are spread over fewer than ten atoms.", "run_times": ["r²SCAN and HSE06 on the channel's crystal in our DFT code (4 atoms): 11 s on 16 vCPUs (Intel Xeon).", "melt, quench and vibrations of the glass with PET-MAD, 6 runs (106 atoms): 670 to 1,798 s each on 4 vCPUs (AMD EPYC, Intel Xeon).", "r²SCAN relaxation of the glass in our DFT code, 6 runs (106 atoms): 240 to 639 s each on 16 vCPUs (Intel Xeon).", "levels of the glass in our DFT code, once with HSE06 and twice with dielectric-dependent PBE0, 6 runs (106 atoms): 385 to 1,136 s each on 16 vCPUs (Intel Xeon).", "melt and quench of the insulator on the channel with PET-MAD, 10 runs (284 atoms): 977 to 1,979 s each on 16 vCPUs (AMD EPYC, Intel Xeon).", "r²SCAN relaxation of the stack in our DFT code, 10 runs (374 atoms): 636 to 2,312 s each on 16 vCPUs (Intel Xeon)."]}